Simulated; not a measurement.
{"formula": "Sr2YInS5", "space_group": "Cmc2_1", "property": "infrared spectrum", "method": {"name": "r²SCAN, from the harmonic vibrations at Γ and the Born charges", "program": "dft", "known_error": "In our tests of r²SCAN on 200 measured infrared and Raman lines of 41 crystals, half of the frequencies were within 1.6% and nine in ten within 7%, soft ones worst, but no intensity was compared with a measurement."}, "notes": ["By symmetry, the optical modes are 9A2, seen in Raman spectra alone; and 17A1 + 8B1 + 17B2, seen in both Raman and infrared spectra.", "Only a few kinds of bond are examined in naming a mode's motion, so it may also stretch others.", "The lines are at their harmonic, transverse frequencies. Stability away from Γ wasn't calculated. Intensities are areas, averaged over directions and for a mole of the formula as it's written. A relative one has the largest as 100, and is null where symmetry forbids the line. Brackets give the direction of the field that is absorbed. Only the main shares of the kinetic energy are given.", "The remaining notes are on the crystal's structure and ground state.", "The gap in r²SCAN is typically 20 to 30% too narrow, by our tests."], "caution": "Some of these results are doubtful; see the notes after them.", "structure": {"cell": {"a": 4.039, "b": 17.176, "c": 12.698}, "sites": [["Sr", "4a", 0, 0.1121, 0], ["Sr", "4a", 0, 0.1388, 0.3823], ["Y", "4a", 0, 0.2134, 0.6734], ["In", "4a", 0, 0.4722, 0.2364], ["S", "4a", 0, 0.052, 0.6291], ["S", "4a", 0, 0.2846, 0.0284], ["S", "4a", 0, 0.3162, 0.3161], ["S", "4a", 0, 0.3691, 0.6879], ["S", "4a", 0, 0.4918, 0.9191]], "relaxed_in": "r²SCAN", "starting_structure": "a calculated one from the Alexandria database"}, "values": {"infrared_active_lines": 42, "strongest_line_cm-1": 192, "its_intensity_km_per_mol": 660, "total_intensity_km_per_mol": 3860, "highest_polar_longitudinal_frequency_cm-1": 370, "lines": [{"frequency_cm-1": 15, "symmetry": "A1 (∥ c)", "relative_intensity": 1, "raman_active": true, "kinetic_energy": "In 74%, Sr 17%"}, {"frequency_cm-1": 51, "symmetry": "B2 (∥ b)", "relative_intensity": 35, "raman_active": true, "kinetic_energy": "In 74%", "motion": "stretches In–S"}, {"frequency_cm-1": 52, "symmetry": "A2", "relative_intensity": null, "raman_active": true, "kinetic_energy": "Sr 34%, S 25%, In 22%"}, {"frequency_cm-1": 59, "symmetry": "A1 (∥ c)", "relative_intensity": 1, "raman_active": true, "kinetic_energy": "Sr 30%, S 26%, Y 23%"}, {"frequency_cm-1": 68, "symmetry": "A2", "relative_intensity": null, "raman_active": true, "kinetic_energy": "Sr 45%, In 36%, S 16%"}, {"frequency_cm-1": 75, "symmetry": "B1 (∥ a)", "relative_intensity": 0, "raman_active": true, "kinetic_energy": "Sr 48%, In 36%"}, {"frequency_cm-1": 75, "symmetry": "B2 (∥ b)", "relative_intensity": 2, "raman_active": true, "kinetic_energy": "Sr 64%, Y 20%"}, {"frequency_cm-1": 76, "symmetry": "A1 (∥ c)", "relative_intensity": 2, "raman_active": true, "kinetic_energy": "Sr 75%, S 19%"}, {"frequency_cm-1": 82, "symmetry": "B1 (∥ a)", "relative_intensity": 0, "raman_active": true, "kinetic_energy": "Y 35%, In 24%, Sr 23%"}, {"frequency_cm-1": 85, "symmetry": "A2", "relative_intensity": null, "raman_active": true, "kinetic_energy": "Sr 69%, Y 17%"}, {"frequency_cm-1": 87, "symmetry": "B2 (∥ b)", "relative_intensity": 2, "raman_active": true, "kinetic_energy": "In 34%, S 29%, Y 21%"}, {"frequency_cm-1": 91, "symmetry": "A2", "relative_intensity": null, "raman_active": true, "kinetic_energy": "Y 37%, Sr 26%, In 23%"}, {"frequency_cm-1": 94, "symmetry": "A1 (∥ c)", "relative_intensity": 11, "raman_active": true, "kinetic_energy": "Sr 43%, In 22%, S 22%"}, {"frequency_cm-1": 95, "symmetry": "B1 (∥ a)", "relative_intensity": 0, "raman_active": true, "kinetic_energy": "Sr 76%, Y 16%"}, {"frequency_cm-1": 96, "symmetry": "B2 (∥ b)", "relative_intensity": 4, "raman_active": true, "kinetic_energy": "Sr 51%, In 24%, S 17%"}, {"frequency_cm-1": 110, "symmetry": "B2 (∥ b)", "relative_intensity": 0, "raman_active": true, "kinetic_energy": "Sr 94%"}, {"frequency_cm-1": 116, "symmetry": "A1 (∥ c)", "relative_intensity": 5, "raman_active": true, "kinetic_energy": "Sr 38%, S 30%, Y 16%"}, {"frequency_cm-1": 121, "symmetry": "B2 (∥ b)", "relative_intensity": 18, "raman_active": true, "kinetic_energy": "Sr 41%, Y 29%, S 28%"}, {"frequency_cm-1": 127, "symmetry": "A1 (∥ c)", "relative_intensity": 0, "raman_active": true, "kinetic_energy": "Sr 48%, S 42%"}, {"frequency_cm-1": 138, "symmetry": "A1 (∥ c)", "relative_intensity": 15, "raman_active": true, "kinetic_energy": "Sr 75%, S 15%"}, {"frequency_cm-1": 139, "symmetry": "B1 (∥ a)", "relative_intensity": 15, "raman_active": true, "kinetic_energy": "S 95%"}, {"frequency_cm-1": 143, "symmetry": "A2", "relative_intensity": null, "raman_active": true, "kinetic_energy": "S 88%"}, {"frequency_cm-1": 158, "symmetry": "B2 (∥ b)", "relative_intensity": 7, "raman_active": true, "kinetic_energy": "Sr 59%, S 25%"}, {"frequency_cm-1": 160, "symmetry": "A1 (∥ c)", "relative_intensity": 24, "raman_active": true, "kinetic_energy": "S 88%"}, {"frequency_cm-1": 167, "symmetry": "A2", "relative_intensity": null, "raman_active": true, "kinetic_energy": "S 86%"}, {"frequency_cm-1": 168, "symmetry": "B1 (∥ a)", "relative_intensity": 25, "raman_active": true, "kinetic_energy": "S 81%, Sr 18%"}, {"frequency_cm-1": 175, "symmetry": "B2 (∥ b)", "relative_intensity": 9, "raman_active": true, "kinetic_energy": "S 76%, Y 19%"}, {"frequency_cm-1": 176, "symmetry": "B2 (∥ b)", "relative_intensity": 56, "raman_active": true, "kinetic_energy": "S 76%, Y 16%"}, {"frequency_cm-1": 185, "symmetry": "A1 (∥ c)", "relative_intensity": 2, "raman_active": true, "kinetic_energy": "S 57%, Sr 24%, Y 18%"}, {"frequency_cm-1": 192, "symmetry": "B1 (∥ a)", "relative_intensity": 100, "raman_active": true, "kinetic_energy": "S 77%, Y 21%"}, {"frequency_cm-1": 194, "symmetry": "A2", "relative_intensity": null, "raman_active": true, "kinetic_energy": "S 85%"}, {"frequency_cm-1": 202, "symmetry": "A1 (∥ c)", "relative_intensity": 4, "raman_active": true, "kinetic_energy": "S 63%, Y 34%"}, {"frequency_cm-1": 203, "symmetry": "B2 (∥ b)", "relative_intensity": 47, "raman_active": true, "kinetic_energy": "S 78%"}, {"frequency_cm-1": 219, "symmetry": "B2 (∥ b)", "relative_intensity": 14, "raman_active": true, "kinetic_energy": "S 94%"}, {"frequency_cm-1": 221, "symmetry": "A2", "relative_intensity": null, "raman_active": true, "kinetic_energy": "S 89%"}, {"frequency_cm-1": 222, "symmetry": "A1 (∥ c)", "relative_intensity": 42, "raman_active": true, "kinetic_energy": "S 60%, Y 37%"}, {"frequency_cm-1": 223, "symmetry": "B1 (∥ a)", "relative_intensity": 35, "raman_active": true, "kinetic_energy": "S 95%"}, {"frequency_cm-1": 224, "symmetry": "B2 (∥ b)", "relative_intensity": 17, "raman_active": true, "kinetic_energy": "S 94%"}, {"frequency_cm-1": 226, "symmetry": "A1 (∥ c)", "relative_intensity": 1, "raman_active": true, "kinetic_energy": "S 97%"}, {"frequency_cm-1": 252, "symmetry": "A1 (∥ c)", "relative_intensity": 8, "raman_active": true, "kinetic_energy": "S 93%"}, {"frequency_cm-1": 262, "symmetry": "B2 (∥ b)", "relative_intensity": 4, "raman_active": true, "kinetic_energy": "S 93%"}, {"frequency_cm-1": 268, "symmetry": "A1 (∥ c)", "relative_intensity": 0, "raman_active": true, "kinetic_energy": "S 95%"}, {"frequency_cm-1": 279, "symmetry": "A1 (∥ c)", "relative_intensity": 20, "raman_active": true, "kinetic_energy": "S 86%", "motion": "stretches In–S"}, {"frequency_cm-1": 279, "symmetry": "B2 (∥ b)", "relative_intensity": 2, "raman_active": true, "kinetic_energy": "S 84%"}, {"frequency_cm-1": 296, "symmetry": "B2 (∥ b)", "relative_intensity": 0, "raman_active": true, "kinetic_energy": "S 76%, Y 21%"}, {"frequency_cm-1": 299, "symmetry": "B2 (∥ b)", "relative_intensity": 7, "raman_active": true, "kinetic_energy": "S 96%", "motion": "stretches In–S"}, {"frequency_cm-1": 300, "symmetry": "A1 (∥ c)", "relative_intensity": 1, "raman_active": true, "kinetic_energy": "S 93%"}, {"frequency_cm-1": 316, "symmetry": "B1 (∥ a)", "relative_intensity": 26, "raman_active": true, "kinetic_energy": "S 84%, In 16%", "motion": "stretches In–S"}, {"frequency_cm-1": 317, "symmetry": "A2", "relative_intensity": null, "raman_active": true, "kinetic_energy": "S 85%", "motion": "stretches In–S"}, {"frequency_cm-1": 349, "symmetry": "A1 (∥ c)", "relative_intensity": 21, "raman_active": true, "kinetic_energy": "S 81%, In 19%", "motion": "stretches In–S"}, {"frequency_cm-1": 369, "symmetry": "B2 (∥ b)", "relative_intensity": 1, "raman_active": true, "kinetic_energy": "S 77%, In 23%", "motion": "stretches In–S"}]}, "ground_state": {"method": "r²SCAN", "program": "dft", "energy_above_hull_meV_per_atom": 14, "magnetic_order": "none"}, "notes_on_the_results": {"notes": ["The Born charges, as means over directions and each element's atoms, are 2.56 for Sr, 3.67 for Y, 3.11 for In and −2.38 for S. A line's dipole needn't follow from the mean Born charges, since their principal values run from 2.79 to 4.34 for Y, from 2.59 to 3.81 for In and from −3.66 to −1.58 for S.", "The lowest vibration at Γ, at 15 cm⁻¹, is too near zero to tell whether the crystal would distort."]}, "run_times": {"this_property": ["r²SCAN DFPT Γ-point phonons, permittivity and Born charges with their ground state (18 atoms, 40 k-points, further k-points of its own for the field's response): 72 s on 16 vCPUs (AMD EPYC).", "r²SCAN DFPT Γ-point phonons with their ground state (18 atoms, 144 k-points): 4.6 min on 16 vCPUs (Intel Xeon).", "Together these used 93 vCPU-minutes."]}}